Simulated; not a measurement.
{"formula": "CaHfSb2", "space_group": "R3m", "property": "band gap", "method": {"name": "HSE06, without phonons or spin–orbit coupling, but for the values that name the coupling", "program": "dft", "known_error": "In our tests HSE06 closed several narrow gaps, of up to 0.3 eV, and an optical one of 0.75 eV. A zero can also be false where the real crystal has a lower symmetry."}, "values": {"band_gap_eV": 0.0, "band_gap_with_spin_orbit_eV": 0.0}, "structure": {"cell": {"a": 4.177, "c": 22.249}, "sites": [["Ca", "3a", 0, 0, 0], ["Hf", "3a", 0, 0, 0.1698], ["Sb", "3a", 0, 0, 0.5755], ["Sb", "3a", 0, 0, 0.7613]], "relaxed_in": "r²SCAN+rVV10", "starting_structure": "a calculated one from the Alexandria database"}, "ground_state": {"method": "r²SCAN+rVV10", "program": "dft", "energy_above_hull_meV_per_atom": 60, "band_gap_eV": 0.0, "band_gap_with_spin_orbit_eV": 0.0, "magnetic_order": "none"}, "notes_on_the_results": {"notes": ["When HSE06 is made self-consistent with spin–orbit coupling, there is still no gap.", "The remaining notes are on the crystal's structure and ground state.", "The crystal lies 60 meV per atom above another structure of this formula, one from Alexandria in space group R-3m."]}, "run_times": {"this_property": ["HSE06 single point with band energies (4 atoms, 196 k-points, bands at 3 k-points): 38 s on 16 vCPUs (Intel Xeon).", "r²SCAN+SOC single point with band energies (4 atoms, 256 k-points, with a search for the band edges over many further k-points): 5 s on 16 vCPUs (AMD EPYC).", "HSE06+SOC single point with band energies (4 atoms, 196 k-points, bands at 2 k-points): 3.6 min on 16 vCPUs (AMD EPYC).", "r²SCAN single point, 2 runs (4 atoms): 3 s (100 k-points) and 16 s (2,048 k-points) on 4 vCPUs (AMD EPYC).", "r²SCAN single point with band energies (4 atoms, 400 k-points, bands at 213 k-points): 20 s on 4 vCPUs (AMD EPYC).", "Together these used 72 vCPU-minutes."]}}